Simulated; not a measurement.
{"formula": "Sr5Cu2N4", "space_group": "P4/ncc", "property": "spin–orbit splittings at the band edges", "method": {"name": "r²SCAN with spin–orbit coupling", "program": "dft", "known_error": "In our tests on 11 semiconductors with no atom heavier than tellurium, r²SCAN's split-off energies were typically 5% under the measured ones (in Carrier and Wei, arXiv:cond-mat/0403409), while its gaps are usually too narrow, and its spin splittings have had only one test against measurement (Sakano et al., arXiv:1205.3005)."}, "notes": ["The bands, and so the gap, were made self-consistent with spin–orbit coupling, with no atom moved.", "The crystal has an inversion, which with time reversal keeps every level twofold, so no band's spins are split.", "Coordinates of k are in the reciprocal axes of the conventional cell."], "caution": "The crystal's structure or ground state is in some doubt; see the notes after the results.", "structure": {"origin_choice": 2, "cell": {"a": 8.604, "c": 12.569}, "sites": [["Sr", "4c", 0.25, 0.25, 0.1453], ["Sr", "16g", 0.0765, 0.6329, 0.0942], ["Cu", "8f", 0.0923, 0.9077, 0.25], ["N", "16g", 0.0504, 0.6402, 0.8907]], "relaxed_in": "r²SCAN", "starting_structure": "a guess, made by putting other elements into another crystal's structure, and relaxing or resizing it with learned potentials"}, "values": {"r²SCAN_gap_without_the_coupling_eV": 0.19, "r²SCAN_gap_with_the_coupling_eV": 0.17, "valence_top_at": "near k = (0, 0, 0.17)", "conduction_bottom_at": "Γ", "valence_spin_splitting_meV": 0, "valence_spin_splitting_coefficient_α_eV_Å": 0, "conduction_spin_splitting_meV": 0, "conduction_spin_splitting_coefficient_α_eV_Å": 0}, "ground_state": {"method": "r²SCAN", "program": "dft", "energy_above_hull_meV_per_atom": 9, "magnetic_order": "none"}, "notes_on_the_results": {"notes": ["Without the coupling, neither edge is a threefold level that lies clear of the other bands, so no split-off energy is given.", "The remaining notes are on the crystal's structure and ground state.", "In r²SCAN, a gap as narrow as this crystal's is often half the real one, or less."]}, "run_times": {"this_property": ["r²SCAN+SOC single point with band energies (44 atoms, 36 k-points, with a search for the band edges over many further k-points): 75 s on 16 vCPUs (AMD EPYC)."]}}